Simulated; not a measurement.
{"formula": "LiBC4N4", "space_group": "P-43m", "property": "electric field gradients and quadrupole couplings", "method": {"name": "r²SCAN", "program": "dft", "known_error": "In our tests on 74 crystals, 83 quadrupole couplings of various elements lay typically 10% from the measured ones, and within 25% four times in five, though small ones can be far off."}, "notes": ["The gradients are for atoms at rest. Vzz is the tensor's principal value of largest size. A coupling is the size of eQVzz/h, for the isotope's tabulated quadrupole moment Q (Stone, IAEA, INDC(NDS)-0833, 2021).", "The remaining notes are on the crystal's structure and ground state.", "The gap in r²SCAN is typically 20 to 30% too narrow, by our tests."], "structure": {"cell": {"a": 5.491}, "sites": [["Li", "1a", 0, 0, 0], ["B", "1b", 0.5, 0.5, 0.5], ["C", "4e", 0.3334, 0.3334, 0.3334], ["N", "4e", 0.2125, 0.2125, 0.2125]], "relaxed_in": "r²SCAN", "starting_structure": "a measured one from the Crystallography Open Database"}, "values": {"sites": {"Li": {"Vzz_1e21_V_per_m2": 0.0}, "B": {"Vzz_1e21_V_per_m2": 0.0}, "C": {"Vzz_1e21_V_per_m2": -4.75, "asymmetry": 0.0}, "N": {"Vzz_1e21_V_per_m2": -8.33, "asymmetry": 0.0, "Vzz_axis": "along ⟨111⟩ (towards a neighbouring C)", "isotope": "14N", "quadrupole_coupling_size_MHz": 4.12, "highest_NQR_line_MHz": 3.09}}}, "ground_state": {"method": "r²SCAN", "program": "dft", "energy_above_hull_meV_per_atom": 442, "magnetic_order": "none"}, "notes_on_the_results": {"notes": ["Among the atoms of N, Vzz lies along 4 different directions.", "By Löwdin's projections, N's p orbital along the axis of Vzz holds 1.51 electrons, and the two across it 1.12 each on average. These counts move charge from anions to cations, so they compare only between sites with like neighbours, and to about 0.03 electron. In our tests such counts followed large changes of a gradient, but not always those of about 10%."]}, "run_times": {"this_property": ["r²SCAN single point with electric field gradients (10 atoms, 256 k-points): 8 s on 4 vCPUs (Intel Xeon).", "r²SCAN single point (10 atoms, 256 k-points): 10 s on 4 vCPUs (Intel Xeon).", "Together these used 72 vCPU-seconds."]}}